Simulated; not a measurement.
{"formula": "LiYSiO4", "space_group": "P2_1/c", "property": "Seebeck coefficient against doping and temperature", "of": {"carriers": "electrons"}, "method": {"name": "Boltzmann equation at a constant relaxation time, on r²SCAN's bands with spin–orbit coupling", "program": "The DFT code and BoltzTraP2 26.3.1", "known_error": "In our only tests with gaps over 1 eV in r²SCAN, on three oxides and TiCoSb, whose gaps reach 2.2 eV, it fell short of all 14 measured coefficients, typically by a third. Our checks add no k-points between the lines that a note describes, so a value can occasionally be off by several times what they show, above all where many bands cross near an edge, as in a supercell."}, "notes": ["Each mass is that of one parabolic band with as many electrons and the same conductivity or Seebeck coefficient.", "The values without an axis are for grains of all orientations side by side. In so low a symmetry the axes are the conductivity's principal ones, which are found anew at each doping and temperature.", "While one sign of carrier conducts, the coefficient depends on how the relaxation time changes with energy, and not on its length. The second set of values has scattering in proportion to the density of states, which in doped crystals missed measurements by more, nearly always falling short, and sometimes had the wrong sign.", "The highest power factor is sought among the dopings of 10¹⁷ to 10²¹ per cm³ that give the coefficient the carriers' own sign, and leave the Fermi level within 0.5 eV of the gap.", "Doping only moves the Fermi level in the static crystal's bands, which is crude at 10²¹ per cm³. Phonon drag and polarons are left out, and whether the crystal can be so doped or so heated isn't calculated.", "The remaining notes are on the crystal's structure and ground state.", "The gap in r²SCAN is typically 20 to 30% too narrow, by our tests."], "structure": {"cell": {"a": 5.405, "b": 6.181, "c": 10.835, "beta": 113.59}, "sites": [["Li", "4e", 0.0799, 0.1337, 0.4305], ["Y", "4e", 0.4465, 0.6177, 0.6523], ["Si", "4e", 0.0947, 0.6512, 0.3588], ["O", "4e", 0.1843, 0.6633, 0.9747], ["O", "4e", 0.2252, 0.0713, 0.9447], ["O", "4e", 0.2312, 0.1402, 0.2236], ["O", "4e", 0.2393, 0.6613, 0.2518]], "relaxed_in": "r²SCAN", "starting_structure": "a calculated one from the Materials Project"}, "values": {"net_doping_per_cm3": [1e+18, 1e+19, 1e+20, 1e+21], "seebeck_coefficient_microvolt_per_K": {"300 K": [-432, -239, -84, -13], "600 K": [-523, -327, -147, -32], "900 K": [-577, -380, -192, -54]}, "seebeck_coefficient_with_scattering_by_density_of_states_microvolt_per_K": {"300 K": [-384, -194, -52, 15], "600 K": [-471, -275, -100, 22], "900 K": [-520, -323, -137, 13]}, "seebeck_coefficient_by_axis_microvolt_per_K": {"best conducting": {"300 K": [-433, -240, -85, -8], "600 K": [-524, -328, -147, -24], "900 K": [-576, -379, -190, -63]}, "second": {"300 K": [-432, -240, -85, -18], "600 K": [-524, -328, -148, -39], "900 K": [-580, -382, -195, -45]}, "third": {"300 K": [-430, -237, -82, -14], "600 K": [-520, -324, -144, -32], "900 K": [-574, -377, -190, -54]}}, "conductivity_over_relaxation_time_1e18_per_ohm_m_s": {"300 K": [0.044, 0.44, 4.1, 26], "600 K": [0.042, 0.41, 3.9, 24], "900 K": [0.038, 0.38, 3.6, 21]}, "conductivity_over_relaxation_time_by_axis_1e18_per_ohm_m_s": {"best conducting": {"300 K": [0.051, 0.51, 4.8, 30], "600 K": [0.048, 0.48, 4.6, 27], "900 K": [0.044, 0.44, 4.2, 24]}, "second": {"300 K": [0.046, 0.46, 4.4, 29], "600 K": [0.044, 0.44, 4.1, 27], "900 K": [0.04, 0.4, 3.8, 24]}, "third": {"300 K": [0.035, 0.35, 3.2, 19], "600 K": [0.033, 0.32, 3.0, 18], "900 K": [0.029, 0.29, 2.7, 16]}}, "fermi_level_above_the_conduction_band_bottom_eV": {"300 K": [-0.06, 0.0, 0.12, 0.46], "600 K": [-0.19, -0.06, 0.1, 0.44], "900 K": [-0.33, -0.15, 0.06, 0.4]}, "conductivity_mass_in_electron_masses": {"300 K": [0.64, 0.64, 0.68, 1.1], "600 K": [0.68, 0.68, 0.72, 1.2], "900 K": [0.75, 0.75, 0.79, 1.3]}, "seebeck_mass_in_electron_masses": {"300 K": [0.62, 0.62, 0.63, 0.44], "600 K": [0.63, 0.63, 0.64, 0.53], "900 K": [0.64, 0.64, 0.64, 0.61]}, "highest_power_factor_over_relaxation_time_1e10_W_per_m_K2_s": {"300 K": 3.2, "600 K": 8.4, "900 K": 14}, "doping_at_that_power_factor_per_cm3": {"300 K": 4e+19, "600 K": 1e+20, "900 K": 2e+20}, "seebeck_coefficient_at_that_power_factor_microvolt_per_K": {"300 K": -132, "600 K": -142, "900 K": -155}, "gap_of_these_bands_eV": 5.87}, "ground_state": {"method": "r²SCAN", "program": "dft", "energy_above_hull_meV_per_atom": 0, "magnetic_order": "none"}, "notes_on_the_results": {"notes": ["The bands have a gap of 5.87 eV, against a gap of 5.87 eV without spin–orbit coupling.", "Within 0.3 eV of their bottom, the conduction bands have minima at Γ (one valley).", "The sums count the calculated bands' states within 1.2 eV of the band edges, with BoltzTraP2's limit on the Fermi function's argument (fd._FD_XMAX) set to 60. For the second set, our script finds the mean squared velocity at each energy in bins of 0.005 meV, on up to eight randomly shifted k-meshes.", "BoltzTraP2 interpolated the bands from 380 k-points that symmetry leaves distinct, and misses further points near the edges by about 1 meV. The crystal's lattice planes lie up to 9.9 Å apart, so each k-point near a band edge was put on a line of 12 across the zone, at right angles to those planes. As a check, the sums were repeated with lines of half as many, and with a Fourier series that is smoother from one line to the next, each time with other random shifts. That changes the given tables of Seebeck coefficients and conductivities by 3% or less, with a coefficient's size taken as at least 86 μV/K and at most 500."]}, "run_times": {"this_property": ["r²SCAN+SOC single point with band energies, 3 runs (28 atoms, 30 k-points): from 29 s (bands at 29 k-points) to 39 s (bands at 70 k-points) on 16 vCPUs (AMD EPYC), summing to 98 s.", "r²SCAN+SOC single point with band energies, 2 runs (28 atoms, 30 k-points): 82 s (bands at 136 k-points) and 2.6 min (bands at 135 k-points) on 16 vCPUs (Intel Xeon).", "BoltzTraP2, band interpolation and Boltzmann transport, 3 runs (28 atoms, 22 bands): from 47 s (380 irreducible k-points) to 49 s (236 irreducible k-points) on 4 vCPUs (AMD EPYC), summing to 2.4 min.", "BoltzTraP2, band interpolation and search for valleys (28 atoms, 22 bands, 115 irreducible k-points): 3 s on 4 vCPUs (AMD EPYC).", "Together these used 1.7 vCPU-hours."]}}